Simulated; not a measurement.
{"material": "amorphous Hf₅₇Si₂₄Mg₁₉ oxide", "family": "amorphous high-κ oxides", "design": {"base": "Hf", "second": "Si", "second_percent": 24, "third": "Mg", "third_percent": 19, "fourth": null, "fourth_percent": 0, "nitrogen": 0}, "nominal_atomic_percent": {"Hf": 20.28, "Mg": 6.76, "O": 64.41, "Si": 8.54}, "method": "One cell of this glass, which learned potentials quenched from the melt and DFT then relaxed. One cell's values scatter about the glass's. Springs kept the hot anions from pairing. So fast a quench leaves more disorder than a real glass has, and the composition may really crystallise or unmix. VASP then calculated the cells in r²SCAN+rVV10 at one k-point, without spin. A learned potential proposes how the ions follow a strain or a field, and directions in which it slides are pinned. That can leave one cell's modulus a fifth too high. The moduli are Voigt's averages, an upper bound. Neighbours are counted within 1.32 times the cation's usual distance to its three nearest anions, and their means are over the cations. The mean bond length averages each kind of bond's median. The formation energy is from the elements' crystals and molecules, with no correction. The electrons' responses are plain r²SCAN's. The spectrum is of independent electrons on a finer mesh, with the empty bands raised by HSE06's shift. Tauc's line is fitted where α is 30,000 to 200,000 per cm, and no gap is given where it ends well below the cells' lowest transitions. The index is at 633 nm, from ε∞ in a finite field, with that spectrum's dispersion.", "check_against_measurements": {"summary": "Against measurements on dense films and bulk glasses of oxides and oxynitrides, this method's mean error, and its root-mean-square error in a change, were: density 1% low and 5% (45 cases); Young's modulus 18% low and 21% (29 cases); index 1% high and 3% (34 cases); dielectric constant κ 3% low and 37% (76 cases); Tauc gap 13% low and 23% (31 cases, and 1 with no value). Over amorphous materials of all sorts, they were 1% high and 2% for 50 bond lengths, and 1% high and 13% for 53 coordination numbers. No formation energy or thermal conductivity was compared.", "properties": {"density": {"bar": "met", "least_change_taken_as_resolved": "12%"}, "Young's modulus": {"bar": "missed, with an error in a change of 21% (23% among films), against a bar of 11% and 64% for predicting no change", "least_change_taken_as_resolved": "26%"}, "refractive index": {"bar": "missed, with an error in a change of 4.1% among films, against a bar of 3.5% and 19% for predicting no change", "least_change_taken_as_resolved": "7%"}, "dielectric constant κ": {"bar": "missed, with an error in a change of 37% (45% among films), against a bar of 15% and 90% for predicting no change", "least_change_taken_as_resolved": "57%"}, "Tauc gap": {"bar": "missed, with an error in a change of 23%, against a bar of 9% and 39% for predicting no change", "least_change_taken_as_resolved": "26%"}, "mean bond length": {"bar": "missed, with an error in a change of 2.7% among films, against a bar of 2% and 22% for predicting no change", "least_change_taken_as_resolved": "4%"}, "mean coordination number": {"bar": "missed, with an error in a change of 13% (15% among films), against a bar of 10% and 69% for predicting no change", "least_change_taken_as_resolved": "17%"}}}, "atoms_in_the_cell": {"Hf": 20, "Mg": 6, "O": 64, "Si": 9}, "density_g_per_cm3": 6.835, "youngs_modulus_gpa": 109.862, "mean_coordination": 5.371, "mean_bond_length_angstrom": 2.009, "formation_energy_ev_per_atom": -3.422, "static_dielectric_constant": 15.456, "refractive_index": 1.896, "tauc_gap_ev": 5.707, "bulk_modulus_gpa": 119.768, "shear_modulus_gpa": 40.777, "electronic_dielectric_constant": 3.51, "hse06_gap_between_levels_at_gamma_ev": 5.242, "failures": [], "structure_from_the_learned_potential": {"cubic_cell_side_angstrom": 10.687, "positions_angstrom": {"Hf": [[5.272, 0.474, 2.299], [4.1, 7.757, 5.053], [7.185, 7.509, 1.121], [10.537, 5.874, 7.933], [4.371, 4.853, 6.473], [8.828, 4.718, 0.098], [8.826, 5.765, 3.616], [9.832, 10.12, 1.248], [3.984, 2.727, 9.55], [0.457, 7.206, 0.205], [2.203, 1.062, 1.535], [7.086, 2.292, 4.231], [10.402, 2.772, 2.947], [2.073, 0.63, 4.942], [5.821, 10.117, 9.231], [4.005, 8.321, 1.281], [3.751, 3.111, 3.635], [7.376, 8.995, 3.93], [3.222, 7.503, 8.883], [8.596, 8.197, 8.727]], "Mg": [[9.424, 2.013, 9.269], [9.979, 3.709, 5.845], [1.352, 5.55, 4.891], [10.181, 8.589, 5.586], [1.617, 10.673, 9.457], [4.959, 1.806, 6.738]], "O": [[3.929, 3.331, 7.633], [3.541, 6.771, 6.784], [7.552, 6.852, 7.705], [7.768, 2.935, 10.255], [0.591, 5.297, 0.775], [6.776, 1.244, 6.12], [1.016, 2.771, 1.184], [5.14, 3.976, 10.551], [3.005, 9.361, 5.628], [2.857, 1.244, 10.282], [8.321, 9.01, 2.03], [4.744, 4.626, 2.709], [2.347, 9.325, 8.241], [6.76, 6.717, 3.046], [5.248, 3.065, 5.031], [7.062, 5.742, 10.456], [7.116, 8.603, 10.097], [8.744, 0.797, 0.192], [4.407, 8.917, 10.05], [10.406, 3.693, 9.761], [1.03, 7.523, 4.632], [2.462, 7.588, 0.195], [7.17, 4.4, 3.701], [0.691, 4.896, 6.545], [9.11, 1.259, 7.122], [10.051, 7.717, 7.333], [5.247, 1.254, 8.662], [10.127, 0.847, 2.595], [6.912, 2.115, 2.104], [0.486, 10.296, 6.153], [6.289, 4.652, 7.0], [9.511, 6.443, 9.711], [1.391, 6.624, 8.974], [10.559, 4.694, 3.91], [5.77, 8.627, 4.996], [4.024, 2.105, 1.817], [1.512, 9.995, 3.516], [6.162, 0.622, 0.335], [1.79, 2.154, 3.484], [5.79, 8.999, 2.122], [8.99, 2.561, 4.512], [3.968, 0.981, 4.1], [9.967, 8.825, 10.209], [0.376, 1.068, 8.515], [5.182, 5.988, 4.864], [8.856, 6.35, 1.553], [5.164, 6.658, 0.887], [2.398, 3.955, 9.906], [9.141, 3.735, 1.799], [8.574, 5.335, 5.665], [8.448, 9.863, 5.529], [8.844, 4.528, 7.952], [0.686, 2.059, 5.929], [2.979, 4.481, 4.93], [6.757, 0.284, 3.694], [4.81, 9.406, 7.569], [3.16, 0.815, 6.793], [8.918, 7.643, 4.29], [0.51, 8.151, 2.045], [4.637, 6.094, 9.083], [3.561, 10.215, 1.717], [1.003, 10.466, 0.576], [3.08, 7.82, 3.162], [7.6, 10.028, 8.004]], "Si": [[5.436, 5.527, 10.373], [1.481, 8.379, 3.335], [1.045, 3.919, 0.024], [3.361, 9.931, 7.117], [5.884, 5.39, 3.52], [7.718, 5.361, 7.069], [0.059, 0.957, 6.942], [7.408, 1.716, 0.59], [7.91, 0.226, 6.634]]}}, "structure_relaxed_by_dft": {"cubic_cell_side_angstrom": 10.664, "positions_angstrom": {"Hf": [[5.262, 0.458, 2.301], [4.072, 7.733, 5.04], [7.172, 7.499, 1.113], [10.5, 5.846, 7.924], [4.344, 4.842, 6.477], [8.813, 4.716, 0.09], [8.814, 5.747, 3.605], [9.809, 10.098, 1.245], [3.979, 2.704, 9.543], [0.443, 7.2, 0.204], [2.195, 1.04, 1.548], [7.068, 2.293, 4.222], [10.387, 2.767, 2.94], [2.076, 0.638, 4.932], [5.81, 10.085, 9.211], [3.996, 8.296, 1.269], [3.735, 3.123, 3.613], [7.362, 8.971, 3.922], [3.202, 7.474, 8.865], [8.574, 8.18, 8.693]], "Mg": [[9.398, 2.035, 9.224], [9.958, 3.691, 5.831], [1.338, 5.548, 4.893], [10.162, 8.574, 5.581], [1.617, 10.643, 9.439], [4.96, 1.823, 6.733]], "O": [[3.902, 3.32, 7.627], [3.509, 6.762, 6.779], [7.526, 6.82, 7.687], [7.753, 2.941, 10.226], [0.577, 5.287, 0.779], [6.765, 1.255, 6.106], [0.998, 2.748, 1.173], [5.146, 3.95, 10.545], [3.001, 9.351, 5.601], [2.854, 1.224, 10.266], [8.307, 8.988, 2.032], [4.728, 4.645, 2.7], [2.354, 9.299, 8.216], [6.753, 6.719, 3.05], [5.22, 3.066, 5.015], [7.052, 5.734, 10.432], [7.096, 8.582, 10.068], [8.73, 0.808, 0.195], [4.394, 8.885, 10.017], [10.398, 3.705, 9.722], [1.034, 7.525, 4.636], [2.449, 7.57, 0.2], [7.154, 4.395, 3.694], [0.687, 4.868, 6.539], [9.099, 1.265, 7.107], [10.031, 7.702, 7.322], [5.243, 1.251, 8.642], [10.117, 0.832, 2.604], [6.893, 2.108, 2.106], [0.494, 10.274, 6.145], [6.27, 4.602, 6.989], [9.476, 6.439, 9.685], [1.37, 6.601, 8.966], [10.546, 4.676, 3.907], [5.733, 8.622, 4.957], [4.014, 2.1, 1.803], [1.528, 9.992, 3.491], [6.147, 0.621, 0.327], [1.786, 2.165, 3.472], [5.788, 8.978, 2.1], [8.969, 2.548, 4.504], [3.964, 0.987, 4.078], [9.938, 8.815, 10.181], [0.384, 1.08, 8.506], [5.179, 5.98, 4.874], [8.847, 6.34, 1.547], [5.155, 6.639, 0.884], [2.418, 3.956, 9.917], [9.118, 3.728, 1.797], [8.56, 5.309, 5.66], [8.437, 9.844, 5.516], [8.814, 4.49, 7.953], [0.69, 2.065, 5.907], [2.968, 4.496, 4.916], [6.75, 0.278, 3.69], [4.821, 9.392, 7.533], [3.157, 0.824, 6.779], [8.912, 7.621, 4.283], [0.5, 8.139, 2.046], [4.622, 6.063, 9.06], [3.558, 10.184, 1.711], [1.007, 10.42, 0.578], [3.07, 7.801, 3.15], [7.589, 10.018, 7.987]], "Si": [[5.428, 5.503, 10.354], [1.48, 8.37, 3.327], [1.048, 3.913, 0.03], [3.365, 9.915, 7.091], [5.873, 5.393, 3.52], [7.692, 5.322, 7.061], [0.072, 0.963, 6.931], [7.385, 1.722, 0.585], [7.898, 0.234, 6.617]]}}, "run_times": ["melt and quench on the learned potential PET-MAD-S 1.6 (with VASP's single points, to correct its pressure), 6 runs (98 to 101 atoms): 4,608 to 4,715 s each on 4 vCPUs (AMD EPYC).", "r²SCAN+rVV10 relaxation in VASP, 6 runs (98 to 101 atoms): 288 to 470 s each on 16 vCPUs (AMD EPYC, Intel Xeon).", "r²SCAN response to a field in VASP, 4 runs (98 to 101 atoms): 1,195 to 1,464 s each on 16 vCPUs (AMD EPYC).", "r²SCAN+rVV10 force constants in VASP, 4 runs (98 to 101 atoms): 460 to 726 s each on 16 vCPUs (AMD EPYC, Intel Xeon).", "r²SCAN+rVV10 elastic constants in VASP, 6 runs (98 to 101 atoms): 658 to 1,280 s each on 16 vCPUs (AMD EPYC, Intel Xeon).", "HSE06 levels in VASP, 4 runs (98 to 101 atoms): 162 to 203 s each on 16 vCPUs (AMD EPYC).", "r²SCAN optical spectrum in VASP, 4 runs (98 to 101 atoms): 353 to 685 s each on 16 vCPUs (AMD EPYC, Intel Xeon).", "r²SCAN response to a field in VASP (again, by damped steps, as the Born charges had missed their sum rule) (98 atoms): 2,490 s on 16 vCPUs (AMD EPYC)."]}